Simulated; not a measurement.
{"formula": "TaFe4Ir", "space_group": "F-43m", "property": "Mössbauer parameters", "of": {"nucleus": "193Ir"}, "method": {"name": "r²SCAN", "program": "dft", "known_error": "In our tests its isomer shifts missed 7 measured ones by 0.12 mm/s on average, of a range of 2.5, but none was in an alloy."}, "notes": ["The parameters are for atoms at rest. They are calculated with harder PAW data than usual. Velocities are for the γ ray of 73 keV.", "The hyperfine field rests on the calculated magnetic order, leaves out its orbital and dipolar parts, which can be as large, and isn't given as a value. It has hardly been tested at this nucleus, and may be several times off.", "The isomer shift is against Ir metal, from the density at the nucleus by a straight line that is fitted to the measured shifts of 7 sites. So few sites make the known error itself unsure, and five of them are complex ions, which we calculated in salts of our own choice.", "The line was fitted to shifts from −2.26 to +0.26 mm/s, so one outside that range may be further off.", "The values leave out spin–orbit coupling.", "The remaining notes are on the crystal's structure and ground state.", "r²SCAN puts the magnetic metals Cr, Fe and Co too low in energy beside many of their compounds, so one that has been made can seem unstable, most of all where that element is among its competing phases.", "r²SCAN can give a metal moments that are too large, or that the real one lacks, and can choose the wrong order."], "structure": {"cell": {"a": 6.765}, "sites": [["Ta", "4a", 0, 0, 0], ["Fe", "16e", 0.6249, 0.6249, 0.6249], ["Ir", "4c", 0.25, 0.25, 0.25]], "relaxed_in": "r²SCAN", "starting_structure": "a calculated one from the Alexandria database"}, "values": {"sites": {"Ir": {"isomer_shift_mm_per_s": 0.29, "quadrupole_splitting_mm_per_s": 0, "contact_hyperfine_field_T": null}}}, "ground_state": {"method": "r²SCAN", "program": "dft", "energy_above_hull_meV_per_atom": 63, "magnetic_order": "ferrimagnetic"}, "notes_on_the_results": {"notes": ["At Ir the calculation gives a contact hyperfine field of −18.9 T, counted as positive along the crystal's net spin moment.", "By Löwdin's projections, Ir's d orbitals hold 8.01 electrons. These counts move charge from anions to cations, so they compare only between sites with like neighbours, and to about 0.03 electron."]}, "run_times": {"this_property": ["r²SCAN single point with electric field gradients, 2 runs (6 atoms, spin-polarised, 800 eV cutoff): 79 s (13×13×13 k-mesh) and 3.7 min (17×17×17 k-mesh) on 4 vCPUs (AMD EPYC).", "r²SCAN single point (6 atoms, 11×11×11 k-mesh, spin-polarised): 43 s on 4 vCPUs (AMD EPYC).", "Together these used 23 vCPU-minutes."]}}